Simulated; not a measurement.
{"material": "amorphous SiO₂/largely crystalline HfO₂ with an oxide layer of 75% Li and 25% Ba", "family": "dipole layers between amorphous silica and largely crystalline hafnia", "design": {"dopant": "Li", "codopant": "Ba", "share": 25}, "added_cations_1e14_per_cm2": {"Ba": 1.81, "Li": 5.44}, "method": "Learned potentials made this structure. NEP89 quenched the two films, and PET-MAD relaxed them, and then, with every mass set to 25 u, melted the middle of the stack at 5000 K, held it at 3200 K for 4.5 ps, cooled it to 1400 K in 9 ps and then to 100 K, and relaxed it. r²SCAN at 500 eV (PAW, Γ point, dipole correction) then relaxed it for up to 12 steps, towards 0.12 eV/Å. Atoms tagged 0 stayed where the potentials put them, and those tagged 2 moved as one body. The undoped stacks' and crystalline oxides' values were calculated beforehand in the DFT code, with the same PAW files. A threshold shift is the vacuum step of a blank, which is the same stack with a layer of HfO₂, less this stack's.", "check_against_measurements": "This method missed its check: for six elements, differences between mean shifts were 0.32 V off, where 0.25 was allowed and predicting no change gives 0.44. That supports a large change's direction, and not its size. The other quantities are unchecked. No measured shift was compared for Ba. No measured shift was compared for Li.", "limits": "There is no silicon channel, gate metal or fixed charge, and the layer was put at the interface by hand. The potentials have no explicit long-range electrostatics. PET-MAD's energies favour large dipoles more than r²SCAN's do, so it probably exaggerates differences between layers. The slab's free faces can set its gap. The melt's height is fixed by an assumed volume for each oxide, which the added thickness mostly repeats.", "note": "This is one small glass. Its step scatters from glass to glass by 0.6 to 1.2 V, depending on the layer, so only the mean of many is a prediction. A state's shares are as the DFT code divides it among the atoms, and another division would give other shares.", "zero_of_the_shifts": "The blank only adds HfO₂ to HfO₂, which should shift nothing, yet its vacuum step lies 0.26 ± 0.05 V from that of the stack with no layer, for an unknown cause. So the zero of these shifts is unsure by about that much, and those from the blank were mostly more negative than the measured ones.", "threshold_shift_of_all_cells_V": {"mean": -1.077, "standard_error": 0.077, "cells": 126, "mean_from_the_stack_with_no_layer": -0.805}, "r2SCAN": {"vacuum_step_hafnia_less_silica_eV": -1.143, "slab_gap_eV": 3.702, "highest_filled_state_shares": {"O": 0.93, "Si": 0.03, "Hf": 0.0, "Li": 0.02, "Ba": 0.02}, "lowest_empty_state_shares": {"O": 0.4, "Si": 0.0, "Hf": 0.6, "Li": 0.0, "Ba": 0.0}, "threshold_shift_V": 0.227, "largest_force_left_eV_per_angstrom": 0.093, "dopants": {"Ba": {"effective_coordination_number": 6.03, "oxygen_bond_angstrom": 2.717, "share_of_its_oxygens_on_Si": 0.85, "share_of_its_oxygens_on_Hf": 0.31}, "Li": {"effective_coordination_number": 2.82, "oxygen_bond_angstrom": 1.958, "share_of_its_oxygens_on_Si": 0.8, "share_of_its_oxygens_on_Hf": 0.4}}, "Si_O_Si_bridges": 42, "oxygens_on_one_Si": 12, "O_O_bonds": 0}, "structure_from_the_learned_potentials": {"cell_angstrom": [10.5, 10.5, 28.0], "elements": "O O O O O O O O O O Si O O Si O Si O Si Si Si O O Si O Si Si O O O O O O O O O Si Si Si Si O O O O Si Si Si Si O O O O O O Si O Si Si Si O Si Si O O O Si O O O O O O O O O Hf O O Hf O O O O Hf Hf O Hf Hf O O O O O O O Hf Hf Hf O O O Hf O O O O Hf O O O O O Hf Hf O O O O Hf O O O Hf Hf O O Hf Hf O O O Hf O Hf O O Hf Hf O Hf O Hf O O O O Li Ba Li O O Li Ba O Li Li O Li", "tags": "1111110101100110011011001100011111101000000011001010110101000101010000002122121222221111211211111221122111122212122222112121221122222111112122111111111111111", "positions_angstrom": [[4.993, 3.755, 11.627], [5.898, 5.892, 12.839], [9.444, 9.827, 10.921], [0.856, 0.874, 10.303], [9.777, 3.386, 9.988], [9.01, 1.292, 12.701], [4.453, 9.65, 6.778], [3.016, 0.869, 15.576], [8.537, 1.467, 6.33], [9.54, 5.624, 11.35], [4.581, 5.233, 12.062], [7.376, 3.233, 5.017], [0.946, 4.693, 7.019], [4.877, 8.875, 14.16], [5.602, 0.16, 10.581], [6.876, 3.673, 8.94], [5.668, 2.308, 6.542], [5.983, 9.333, 11.465], [0.668, 2.57, 10.292], [7.638, 4.477, 6.058], [7.549, 4.686, 9.978], [6.955, 2.106, 9.428], [7.037, 1.801, 5.802], [3.736, 7.984, 8.837], [4.526, 1.244, 15.034], [10.292, 10.288, 9.629], [4.227, 7.091, 6.431], [0.634, 2.072, 6.61], [2.06, 8.692, 6.912], [0.403, 6.122, 13.612], [1.131, 7.652, 17.266], [4.326, 6.16, 10.7], [7.311, 9.703, 12.247], [7.357, 2.744, 14.213], [6.285, 7.995, 14.398], [10.15, 5.696, 7.042], [9.599, 5.415, 12.99], [1.544, 3.213, 7.348], [5.978, 0.838, 9.189], [6.539, 0.26, 5.425], [0.088, 8.867, 8.744], [5.784, 6.479, 8.407], [7.687, 3.846, 7.556], [4.573, 2.698, 7.668], [6.733, 6.413, 14.096], [4.941, 7.156, 9.624], [0.469, 8.68, 7.162], [9.09, 5.178, 5.917], [5.997, 8.14, 10.389], [5.279, 3.87, 8.582], [8.338, 6.293, 13.671], [10.352, 9.984, 6.386], [1.381, 3.011, 11.634], [8.87, 10.181, 12.446], [9.738, 0.863, 8.517], [8.872, 2.392, 13.937], [5.798, 6.813, 6.8], [9.171, 4.904, 9.947], [4.536, 1.378, 8.624], [9.944, 0.983, 6.916], [3.575, 8.362, 7.248], [9.601, 3.827, 13.413], [6.461, 5.6, 5.971], [5.318, 2.112, 16.193], [6.073, 9.755, 6.641], [4.78, 9.156, 12.525], [9.519, 5.755, 8.536], [6.605, 8.215, 6.489], [3.15, 3.108, 7.007], [6.627, 10.364, 8.057], [1.504, 2.949, 8.936], [10.481, 7.232, 6.645], [4.629, 1.348, 21.166], [9.863, 7.89, 19.14], [1.127, 8.069, 22.556], [1.124, 9.323, 20.972], [8.07, 10.383, 17.118], [6.375, 5.484, 21.455], [6.218, 2.688, 18.909], [1.129, 6.597, 21.168], [6.375, 4.11, 22.925], [8.123, 9.325, 20.973], [9.876, 5.486, 21.455], [4.628, 2.817, 22.557], [4.514, 5.13, 17.337], [1.14, 3.795, 18.773], [9.84, 1.362, 17.232], [9.947, 5.192, 19.328], [8.126, 6.6, 21.165], [6.487, 5.688, 15.512], [9.882, 2.693, 18.898], [1.13, 4.072, 20.976], [4.616, 7.622, 17.301], [6.502, 10.449, 19.311], [2.884, 6.521, 17.719], [1.058, 9.099, 18.837], [2.694, 1.076, 17.575], [2.878, 1.67, 22.983], [2.876, 4.111, 22.934], [1.055, 10.361, 17.206], [8.13, 3.778, 18.836], [9.872, 1.671, 22.983], [2.878, 6.921, 22.983], [6.379, 5.243, 19.245], [3.05, 2.716, 18.77], [6.412, 6.429, 17.468], [8.243, 5.155, 17.419], [6.376, 9.361, 22.931], [8.127, 1.353, 21.157], [4.626, 6.6, 21.164], [2.69, 10.47, 19.311], [9.874, 0.235, 21.456], [4.633, 3.954, 18.911], [6.375, 6.919, 22.982], [9.876, 6.921, 22.981], [4.632, 9.324, 20.97], [4.624, 4.072, 20.974], [2.876, 0.235, 21.455], [2.873, 7.96, 19.117], [1.152, 5.175, 17.306], [1.125, 1.348, 21.172], [4.683, 9.014, 18.863], [4.628, 8.069, 22.555], [9.844, 10.457, 19.186], [2.877, 9.362, 22.924], [8.126, 2.819, 22.552], [6.448, 1.134, 17.6], [8.034, 2.434, 17.253], [8.126, 4.077, 20.97], [6.381, 1.668, 22.98], [8.126, 8.07, 22.556], [9.875, 4.113, 22.927], [6.379, 0.232, 21.455], [2.848, 5.243, 19.336], [1.143, 2.421, 17.198], [9.901, 6.461, 17.725], [8.174, 9.091, 18.768], [4.601, 0.066, 17.609], [1.126, 2.821, 22.56], [4.325, 2.089, 13.71], [2.877, 5.483, 21.46], [9.871, 9.362, 22.928], [6.452, 7.946, 18.953], [8.242, 7.65, 17.144], [3.319, 5.363, 13.039], [7.954, 9.314, 15.198], [3.55, 1.747, 11.337], [5.912, 2.997, 13.092], [5.332, 10.31, 14.841], [3.446, 8.321, 14.593], [9.891, 7.691, 13.92], [1.796, 3.68, 14.164], [9.746, 1.847, 15.23], [2.263, 9.535, 15.452], [6.831, 3.639, 15.705], [9.376, 9.371, 13.721], [2.439, 6.891, 13.52]]}, "structure_after_r2SCAN": {"cell_angstrom": [10.5, 10.5, 28.0], "elements": "O O O O O O O O O O Si O O Si O Si O Si Si Si O O Si O Si Si O O O O O O O O O Si Si Si Si O O O O Si Si Si Si O O O O O O Si O Si Si Si O Si Si O O O Si O O O O O O O O O Hf O O Hf O O O O Hf Hf O Hf Hf O O O O O O O Hf Hf Hf O O O Hf O O O O Hf O O O O O Hf Hf O O O O Hf O O O Hf Hf O O Hf Hf O O O Hf O Hf O O Hf Hf O Hf O Hf O O O O Li Ba Li O O Li Ba O Li Li O Li", "tags": "1111110101100110011011001100011111101000000011001010110101000101010000002122121222221111211211111221122111122212122222112121221122222111112122111111111111111", "positions_angstrom": [[4.777, 3.615, 11.403], [5.843, 5.7, 12.566], [9.374, 9.739, 10.853], [0.798, 0.847, 10.307], [9.735, 3.373, 9.934], [8.936, 1.224, 12.501], [4.453, 9.65, 6.778], [2.846, 0.75, 15.23], [8.537, 1.467, 6.33], [9.562, 5.641, 11.287], [4.439, 5.088, 11.901], [7.376, 3.233, 5.017], [0.946, 4.693, 7.019], [4.705, 8.743, 14.006], [5.62, 0.127, 10.561], [6.876, 3.673, 8.94], [5.668, 2.308, 6.542], [5.935, 9.282, 11.428], [0.613, 2.56, 10.259], [7.638, 4.477, 6.058], [7.537, 4.691, 9.978], [6.96, 2.102, 9.425], [7.037, 1.801, 5.802], [3.736, 7.984, 8.837], [4.39, 1.09, 14.778], [10.252, 10.265, 9.613], [4.227, 7.091, 6.431], [0.634, 2.072, 6.61], [2.06, 8.692, 6.912], [0.291, 6.045, 13.608], [0.962, 7.455, 16.895], [4.189, 6.1, 10.601], [7.254, 9.601, 12.25], [7.209, 2.609, 13.96], [6.076, 7.81, 14.198], [10.15, 5.696, 7.042], [9.51, 5.372, 12.907], [1.544, 3.213, 7.348], [5.978, 0.838, 9.189], [6.539, 0.26, 5.425], [0.088, 8.867, 8.744], [5.784, 6.479, 8.407], [7.687, 3.846, 7.556], [4.573, 2.698, 7.668], [6.592, 6.263, 13.85], [4.903, 7.111, 9.61], [0.469, 8.68, 7.162], [9.09, 5.178, 5.917], [5.973, 8.062, 10.395], [5.279, 3.87, 8.582], [8.222, 6.257, 13.519], [10.352, 9.984, 6.386], [1.313, 2.972, 11.611], [8.814, 10.104, 12.368], [9.738, 0.863, 8.517], [8.742, 2.327, 13.719], [5.798, 6.813, 6.8], [9.157, 4.9, 9.914], [4.536, 1.378, 8.624], [9.944, 0.983, 6.916], [3.575, 8.362, 7.248], [9.456, 3.779, 13.259], [6.461, 5.6, 5.971], [5.089, 1.999, 15.964], [6.073, 9.755, 6.641], [4.655, 9.125, 12.395], [9.519, 5.755, 8.536], [6.605, 8.215, 6.489], [3.15, 3.108, 7.007], [6.627, 10.364, 8.057], [1.504, 2.949, 8.936], [10.481, 7.232, 6.645], [4.462, 1.135, 20.788], [9.694, 7.683, 18.757], [0.96, 7.856, 22.178], [0.957, 9.11, 20.595], [7.912, 10.187, 16.763], [6.208, 5.272, 21.077], [6.055, 2.481, 18.578], [0.962, 6.385, 20.79], [6.208, 3.897, 22.548], [7.956, 9.112, 20.595], [9.709, 5.273, 21.078], [4.461, 2.605, 22.179], [4.338, 4.931, 16.969], [0.986, 3.612, 18.41], [9.686, 1.177, 16.928], [9.804, 5.001, 18.945], [7.959, 6.388, 20.788], [6.315, 5.472, 15.213], [9.723, 2.508, 18.554], [0.962, 3.859, 20.598], [4.462, 7.431, 16.948], [6.343, 10.244, 18.941], [2.721, 6.328, 17.342], [0.894, 8.887, 18.459], [2.537, 0.885, 17.244], [2.711, 1.457, 22.605], [2.709, 3.898, 22.556], [0.908, 10.164, 16.836], [7.96, 3.579, 18.473], [9.704, 1.458, 22.605], [2.711, 6.708, 22.606], [6.202, 5.04, 18.878], [2.889, 2.513, 18.436], [6.24, 6.235, 17.133], [8.08, 4.962, 17.07], [6.209, 9.148, 22.553], [7.96, 1.14, 20.779], [4.459, 6.387, 20.786], [2.518, 10.256, 18.95], [9.707, 0.022, 21.078], [4.469, 3.739, 18.533], [6.208, 6.706, 22.605], [9.709, 6.708, 22.604], [4.465, 9.111, 20.593], [4.456, 3.86, 20.597], [2.709, 0.022, 21.078], [2.704, 7.754, 18.743], [1.007, 4.965, 16.912], [0.958, 1.135, 20.795], [4.515, 8.808, 18.498], [4.461, 7.856, 22.177], [9.684, 10.257, 18.817], [2.71, 9.149, 22.547], [7.959, 2.606, 22.174], [6.287, 0.937, 17.262], [7.866, 2.225, 16.933], [7.959, 3.864, 20.592], [6.214, 1.455, 22.602], [7.958, 7.857, 22.179], [9.708, 3.9, 22.549], [6.212, 0.02, 21.077], [2.682, 5.045, 18.957], [0.995, 2.225, 16.876], [9.739, 6.261, 17.336], [8.015, 8.885, 18.397], [4.425, -0.123, 17.282], [0.959, 2.608, 22.182], [4.301, 1.891, 13.429], [2.71, 5.27, 21.082], [9.704, 9.15, 22.55], [6.299, 7.75, 18.594], [8.082, 7.469, 16.752], [3.247, 5.254, 12.959], [7.833, 9.091, 15.046], [3.373, 1.507, 11.18], [5.816, 2.823, 12.763], [5.216, 10.152, 14.715], [3.241, 8.234, 14.381], [9.812, 7.621, 13.885], [1.684, 3.539, 14.094], [9.631, 1.77, 14.976], [1.956, 9.471, 15.082], [6.552, 3.484, 15.396], [9.372, 9.318, 13.635], [2.28, 6.745, 13.383]]}, "run_times": ["melt and quench of 2 cells with the learned potential PET-MAD, 64 runs (157 atoms): 1,957 to 4,808 s each on 4 vCPUs (AMD EPYC, Intel Xeon).", "r²SCAN relaxation, 126 runs (157 atoms): 85 to 944 s each on 16 vCPUs (AMD EPYC, Intel Xeon).", "HSE06 single point, 4 runs (157 atoms): 383 to 562 s each on 16 vCPUs (AMD EPYC)."]}